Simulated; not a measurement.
{"formula": "Na3Ce2HfS6", "space_group": "C2/m", "property": "Bader charges", "method": {"name": "r²SCAN, with Bader's analysis of the density", "program": "our DFT code", "known_error": "In our tests on over 100 crystals, our DFT code's and VASP's mean charges of an element differed by 0.01 e in the median, and by about 0.3 e at most, in perchlorates, where our DFT code's match a calculation with all the electrons."}, "notes": ["A Bader charge is not an oxidation state: in a salt it's usually smaller, and in an alloy it also counts how the atoms share the space.", "Our own script averages the atoms' charges, and gives any maximum of the density on a bond between two like atoms of a non-metal or metalloid to those atoms.", "Electrons between the atoms, as in an electride, count as an atom's unless the density has a maximum there.", "The values leave out spin–orbit coupling.", "The remaining notes are on the crystal's structure and ground state.", "r²SCAN leaves the 4f electron of trivalent Ce at the Fermi level, which can make an insulator a metal. A partly filled 4f shell has several states in r²SCAN, and a calculation can end in one that is up to 0.1 eV per atom above the lowest.", "r²SCAN can give a metal moments that are too large, or that the real one lacks, and can choose the wrong order."], "caution": "The crystal's structure or ground state is in some doubt; see the notes after the results.", "structure": {"cell": {"a": 6.924, "b": 11.996, "c": 7.043, "beta": 109.31}, "sites": [["Na", "2a", 0, 0, 0], ["Na", "4g", 0, 0.3327, 0], ["Ce", "4h", 0, 0.167, 0.5], ["Hf", "2d", 0, 0.5, 0.5], ["S", "4i", 0.2712, 0, 0.7278], ["S", "8j", 0.2306, 0.3474, 0.732]], "relaxed_in": "r²SCAN", "starting_structure": "a calculated one from the Alexandria database"}, "values": {"mean_charges_e": {"Na": 0.87, "Ce": 1.79, "Hf": 2.16, "S": -1.39}, "mean_basin_volumes_Å3": {"Na": 9.4, "Ce": 20.5, "Hf": 13.2, "S": 32.3}}, "ground_state": {"method": "r²SCAN", "program": "our DFT code", "energy_above_hull_meV_per_atom": 50, "magnetic_order": "antiferromagnetic", "kind_of_order_is_decided_in_this_method": false}, "notes_on_the_results": {"notes": ["The remaining notes are on the crystal's structure and ground state.", "The magnetic order is undecided, since the states that were compared may fill their orbitals differently."]}, "run_times": {"this_property": ["Our DFT code, r²SCAN single point with Bader charges, with its SCF unconverged (24 atoms, 144 k-points, spin-polarised): 21 min on 16 vCPUs (Intel Xeon).", "Our DFT code, r²SCAN single point with Bader charges (24 atoms, 144 k-points, spin-polarised): 28 min on 32 vCPUs (Intel Xeon).", "Together these used 20 vCPU-hours."]}}